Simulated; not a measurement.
{"formula": "K3PaSn2Te6", "space_group": "C2/m", "property": "spin–orbit splittings at the band edges", "method": {"name": "r²SCAN with spin–orbit coupling", "program": "dft", "known_error": "In our tests on 11 semiconductors with no atom heavier than tellurium, r²SCAN's split-off energies were typically 5% under the measured ones (in Carrier and Wei, arXiv:cond-mat/0403409), while its gaps are usually too narrow, and its spin splittings have had only one test against measurement (Sakano et al., arXiv:1205.3005)."}, "notes": ["The bands, and so the gap, were made self-consistent with spin–orbit coupling, with no atom moved.", "The crystal has an inversion, which with time reversal keeps every level twofold, so no band's spins are split.", "Coordinates of k are in the reciprocal axes of the conventional cell.", "The remaining notes are on the crystal's structure and ground state.", "Few compounds of Pa have been made, so a missing competing phase is likelier than usual.", "Without spin–orbit coupling, a narrow gap in r²SCAN+rVV10 of a compound of Sb, Te, Hg or Tl can be too wide as well as too narrow.", "With spin–orbit coupling a gap in r²SCAN+rVV10 is usually too narrow, so it needn't be nearer the real one than the gap without."], "structure": {"cell": {"a": 7.943, "b": 13.75, "c": 8.351, "beta": 108.44}, "sites": [["K", "2a", 0, 0, 0], ["K", "4g", 0, 0.3265, 0], ["Pa", "2d", 0, 0.5, 0.5], ["Sn", "4h", 0, 0.1653, 0.5], ["Te", "4i", 0.2532, 0, 0.711], ["Te", "8j", 0.2283, 0.3409, 0.7086]], "relaxed_in": "r²SCAN+rVV10", "starting_structure": "a calculated one from the Alexandria database"}, "values": {"r²SCAN_gap_without_the_coupling_eV": 0.93, "r²SCAN_gap_with_the_coupling_eV": 0.76, "valence_top_at": "Γ", "conduction_bottom_at": "near k = (0.33, 1, 0)", "valence_spin_splitting_meV": 0, "valence_spin_splitting_coefficient_α_eV_Å": 0, "conduction_spin_splitting_meV": 0, "conduction_spin_splitting_coefficient_α_eV_Å": 0}, "ground_state": {"method": "r²SCAN+rVV10", "program": "dft", "energy_above_hull_meV_per_atom": 0, "magnetic_order": "none"}, "notes_on_the_results": {"notes": ["Without the coupling, the conduction edge at the zone-boundary point k = (0, 1, 0.5) has three levels within 161 meV. With it, the second pair of levels there lies 240 meV higher than the first, and the third 321 meV higher. The closest fit to one threefold level has a split-off energy of 256 meV. That doesn't count as a value, since they may be unrelated f levels of Pa.", "Without the coupling, the valence edge isn't a threefold level that lies clear of the other bands, so it gets no split-off energy."]}, "run_times": {"this_property": ["r²SCAN single point, 2 runs (12 atoms): 12 s (3×3×3 k-mesh) and 24 s (100 k-points) on 4 vCPUs (Intel Xeon).", "r²SCAN single point with band energies, 2 runs (12 atoms, 63 k-points): 14 s (bands at 86 k-points) and 15 s (bands at 41 k-points) on 16 vCPUs (Intel Xeon).", "r²SCAN+SOC single point with band energies (12 atoms, 32 k-points, with a search for the band edges over many further k-points): 25 s on 16 vCPUs (Intel Xeon).", "Together these used 17 vCPU-minutes."]}}